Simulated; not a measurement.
{"formula": "RbMnSbCl6", "space_group": "P312", "property": "refractive index and optical absorption", "method": {"name": "r²SCAN+U+rVV10 by independent particles, moved to HSE06's gap, without excitons, local fields, phonons or spin–orbit coupling", "program": "dft", "known_error": "We have no test on magnets, and in our tests on 54 other crystals with direct gaps over 1.2 eV, it missed the refractive index measured below the gap by 3% on average."}, "notes": ["In a magnet one shift for all transitions is crude, and those within an ion's own shell, which colour many such crystals, are missing.", "Spin–orbit coupling, which is left out, narrows the band gap by an estimated 0.31 eV, and may move the onsets by as much.", "The onsets share the error of HSE06's gap. We have no test on such salts of divalent manganese, and in our tests on ten ionic halides without moments, to which it gave 4 to 6 eV, HSE06 was 1.1 to 2.6 eV narrower than the measured band gap.", "The remaining notes are on the crystal's structure and ground state.", "In our tests on five chlorides and bromides, the gap in r²SCAN with a U was up to 1.5 eV too narrow.", "With spin–orbit coupling a gap in r²SCAN+U+rVV10 is usually too narrow, so it needn't be nearer the real one than the gap without.", "r²SCAN+U+rVV10 can choose the wrong magnetic order, or give one to a crystal that really has none."], "caution": "Some of these results are doubtful; see the notes after them.", "values": {"refractive_index_at_long_wavelengths": 1.85, "electronic_permittivity": 3.44, "refractive_index_at_589_nm": 1.92, "refractive_index_at_589_nm_by_polarisation": {"across c": 1.93, "along c": 1.88}, "birefringence_at_long_wavelengths": 0.043, "birefringence_at_589_nm": 0.052, "abbe_number": 18, "onset_of_direct_absorption_at_1_per_μm_eV": 4.34, "onset_above_band_gap_eV": 0.01, "onset_of_direct_absorption_at_10_per_μm_eV": 4.41, "direct_absorption_at_589_nm_per_μm": 0, "efficiency_of_an_ideal_solar_cell_0.5_μm_thick_by_direct_absorption_percent": 0.0}, "structure": {"cell": {"a": 6.77, "c": 7.025}, "sites": [["Rb", "1a", 0, 0, 0], ["Mn", "1d", "1/3", "2/3", 0.5], ["Sb", "1f", "2/3", "1/3", 0.5], ["Cl", "6l", 0.0132, 0.3792, 0.7118]], "relaxed_in": "r²SCAN+U+rVV10 (U = 1.7 eV on Mn)", "starting_structure": "a calculated one from the Alexandria database"}, "ground_state": {"method": "r²SCAN+U+rVV10", "program": "dft", "energy_above_hull_meV_per_atom": 43, "magnetic_order": "antiferromagnetic", "kind_of_order_is_decided_in_this_method": false}, "notes_on_the_results": {"notes": ["Every transition is moved up by 0.59 eV, which makes the least direct gap 4.34 eV, as in HSE06. That is also its band gap, to within 0.02 eV.", "The transition across r²SCAN+U+rVV10's least direct gap is allowed: its Kane energy 2|p|²/m is 1.25 eV, as a mean over polarisations (1.9 across c and 0.00 along c).", "The polarisations' onsets lie close together: their spread, from where one reaches 1 per μm to where all do, is 0.02 eV.", "Up to 11 eV, the mean ε₂, smoothed by 0.1 eV, has peaks of 8.3 at 4.8 eV, 5.3 at 6.7 eV and 2.2 at 8.7 eV.", "The order of its spins splits polarisations that the given structure makes alike, so the spread of the onsets is unsure, and the birefringence may owe something to that order.", "The remaining notes are on the crystal's structure and ground state.", "The magnetic order is undecided, since the lowest states are too close to rank with confidence.", "The gap depends on the order: in r²SCAN+U+rVV10 and on the same k-points, another state, with a net moment of 5.0 μB per formula unit, has a gap that is 0.06 eV narrower."]}, "run_times": {"this_property": ["HSE06 single point with band energies (18 atoms, 12 k-points, bands at 6 k-points, spin-polarised): 3.4 min on 16 vCPUs (AMD EPYC).", "r²SCAN+U+rVV10 single point with independent-particle optics (18 atoms, 96 k-points, 188 bands, k·p interpolation between the k-points, spin-polarised): 97 s on 16 vCPUs (AMD EPYC).", "r²SCAN+U+rVV10 single point with independent-particle optics (18 atoms, 96 k-points, 1 k-point for the optics, 57 empty bands, spin-polarised): 94 s on 16 vCPUs (AMD EPYC).", "Together these used 1.7 vCPU-hours."]}}